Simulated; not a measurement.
{"material": "amorphous Y₀.₈Ti₀.₂O₁.₆ on GaN", "family": "amorphous insulators on GaN and silicon carbide", "design": {"channel": "GaN", "host": "Y", "guest": "Ti", "share": 0.2, "nitrogen": 0}, "what": "one periodic stack of amorphous Y₀.₈Ti₀.₂O₁.₆ and GaN(0001), with two interfaces", "formula": "Ga120Ti8Y32H18N120O73", "method": "Quenched from the melt with the learned potential PET-MAD, and partly relaxed in r²SCAN with the channel's inner planes held. The barriers use this stack's line-up, HSE06 edges for the channel, and dielectric-dependent PBE0 edges for the vibrating glass. The channel is two mirrored halves, whose backs are capped with hydrogen and face each other across a gap.", "check_against_measurements": {"summary": "Barriers for holes were compared with 18 photoemission values from three groups, mostly of simple oxides on GaN. A change of insulator within one group's values was 0.63 eV off, against 1.03 eV for predicting no change, but among the metal oxides alone it was hardly better than predicting no change. Barriers for electrons failed the same check (1.6 eV off, no better than no change), and oxynitrides, the interface's own dipole and the other properties are unchecked.", "properties": {"barrier for holes": {"bar": "missed, with an error in a change of 0.63 eV, where 0.5 was allowed and predicting no change gives 1.03", "least_change_taken_as_resolved": "0.65 eV"}}, "failed": {"barrier for electrons": "an error in a change of 1.63 eV, against a bar of 0.50 and 1.60 for predicting no change"}}, "known_limit": "Against 12 measured cases on GaN and SiC, ten of this method's conduction edges were within about 0.8 eV, as often high as low. MgO's was about 3 eV too low, and that of an oxide of Al and Ti 1.5 eV too high. So a change in the barrier for electrons between insulators was no better than predicting none.", "caveats": ["By our own rule, a cell is partly crystallised if its cations' strongest Bragg peak is over half a perfect crystal's. Glassy ones have 0.15 to 0.4 of it, and some lie between.", "The hybrid's gaps of these glasses can miss those of real films by about 2 eV either way. Silica's is 9.9 eV against a measured 8.9 (Afanas'ev and Stesmans, 2000), and MgO's barriers on GaN are 2.3 eV for holes and 0.1 for electrons, against a measured 1.2 and 2.8 (Supardan and colleagues, 2019)."], "quench_ps": 13.8, "partly_crystallised": false, "strongest_bragg_peak_of_the_cations": 0.301, "barriers_ev": {"electrons": 1.443, "holes": 0.91}, "r2scan_gap_at_one_k_point_ev": 2.207, "largest_force_left_ev_angstrom": 0.268, "structure_from_learned_potential": {"lattice_angstrom": [[9.567, 5.524, 0.0], [-9.567, 5.524, 0.0], [0.0, 0.0, 45.56]], "sites_fractional": [["Ga", 0.9972, 0.4958, 0.6161], ["Ga", 0.1692, 0.8402, 0.6168], ["Ga", 0.0021, 0.0027, 0.6168], ["Ga", 0.1671, 0.3414, 0.6147], ["Ga", 0.3344, 0.6709, 0.6062], ["Ga", 0.3335, 0.178, 0.617], ["Ga", 0.5031, 0.5083, 0.616], ["Ga", 0.6727, 0.8331, 0.6172], ["Ga", 0.5022, 0.0039, 0.6163], ["Ga", 0.6669, 0.3346, 0.6187], ["Ga", 0.8386, 0.6656, 0.6169], ["Ga", 0.8316, 0.162, 0.6173], ["N", 0.1651, 0.6691, 0.602], ["N", 0.3357, 0.0077, 0.6028], ["N", 0.1663, 0.172, 0.602], ["N", 0.336, 0.5043, 0.6], ["N", 0.505, 0.837, 0.6019], ["N", 0.5028, 0.3396, 0.6028], ["N", 0.6725, 0.6688, 0.602], ["N", 0.8348, 0.9995, 0.6018], ["N", 0.6677, 0.169, 0.6026], ["N", 0.8324, 0.4979, 0.602], ["N", 0.003, 0.8364, 0.6021], ["N", 0.9961, 0.3307, 0.6014], ["Ga", 0.1635, 0.6668, 0.558], ["Ga", 0.3336, 0.0015, 0.5596], ["Ga", 0.1664, 0.1665, 0.5592], ["Ga", 0.3338, 0.4982, 0.5573], ["Ga", 0.5038, 0.8366, 0.558], ["Ga", 0.501, 0.3338, 0.5596], ["Ga", 0.668, 0.6671, 0.5593], ["Ga", 0.8341, 0.0005, 0.5593], ["Ga", 0.6677, 0.1682, 0.5596], ["Ga", 0.8321, 0.4992, 0.5594], ["Ga", 0.9998, 0.8338, 0.5593], ["Ga", 0.9987, 0.3323, 0.559], ["N", 0.0, 0.5, 0.5448], ["N", 0.1667, 0.8333, 0.5448], ["N", 0.0, 0.0, 0.5448], ["N", 0.1667, 0.3333, 0.5448], ["N", 0.3333, 0.6667, 0.5448], ["N", 0.3333, 0.1667, 0.5448], ["N", 0.5, 0.5, 0.5448], ["N", 0.6667, 0.8333, 0.5448], ["N", 0.5, 0.0, 0.5448], ["N", 0.6667, 0.3333, 0.5448], ["N", 0.8333, 0.6667, 0.5448], ["N", 0.8333, 0.1667, 0.5448], ["Ga", 0.0, 0.5, 0.5018], ["Ga", 0.1667, 0.8333, 0.5018], ["Ga", 0.0, 0.0, 0.5018], ["Ga", 0.1667, 0.3333, 0.5018], ["Ga", 0.3333, 0.6667, 0.5018], ["Ga", 0.3333, 0.1667, 0.5018], ["Ga", 0.5, 0.5, 0.5018], ["Ga", 0.6667, 0.8333, 0.5018], ["Ga", 0.5, 0.0, 0.5018], ["Ga", 0.6667, 0.3333, 0.5018], ["Ga", 0.8333, 0.6667, 0.5018], ["Ga", 0.8333, 0.1667, 0.5018], ["N", 0.1667, 0.6667, 0.4878], ["N", 0.3333, 1.0, 0.4878], ["N", 0.1667, 0.1667, 0.4878], ["N", 0.3333, 0.5, 0.4878], ["N", 0.5, 0.8333, 0.4878], ["N", 0.5, 0.3333, 0.4878], ["N", 0.6667, 0.6667, 0.4878], ["N", 0.8333, 1.0, 0.4878], ["N", 0.6667, 0.1667, 0.4878], ["N", 0.8333, 0.5, 0.4878], ["N", 0.0, 0.8333, 0.4878], ["N", 1.0, 0.3333, 0.4878], ["Ga", 0.1667, 0.6667, 0.4448], ["Ga", 0.3333, 1.0, 0.4448], ["Ga", 0.1667, 0.1667, 0.4448], ["Ga", 0.3333, 0.5, 0.4448], ["Ga", 0.5, 0.8333, 0.4448], ["Ga", 0.5, 0.3333, 0.4448], ["Ga", 0.6667, 0.6667, 0.4448], ["Ga", 0.8333, 1.0, 0.4448], ["Ga", 0.6667, 0.1667, 0.4448], ["Ga", 0.8333, 0.5, 0.4448], ["Ga", 0.0, 0.8333, 0.4448], ["Ga", 1.0, 0.3333, 0.4448], ["N", 0.0, 0.5, 0.4308], ["N", 0.1667, 0.8333, 0.4308], ["N", 0.0, 0.0, 0.4308], ["N", 0.1667, 0.3333, 0.4308], ["N", 0.3333, 0.6667, 0.4308], ["N", 0.3333, 0.1667, 0.4308], ["N", 0.5, 0.5, 0.4308], ["N", 0.6667, 0.8333, 0.4308], ["N", 0.5, 0.0, 0.4308], ["N", 0.6667, 0.3333, 0.4308], ["N", 0.8333, 0.6667, 0.4308], ["N", 0.8333, 0.1667, 0.4308], ["Ga", 0.0, 0.5, 0.3878], ["Ga", 0.1667, 0.8333, 0.3878], ["Ga", 0.0, 0.0, 0.3878], ["Ga", 0.1667, 0.3333, 0.3878], ["Ga", 0.3333, 0.6667, 0.3878], ["Ga", 0.3333, 0.1667, 0.3878], ["Ga", 0.5, 0.5, 0.3878], ["Ga", 0.6667, 0.8333, 0.3878], ["Ga", 0.5, 0.0, 0.3878], ["Ga", 0.6667, 0.3333, 0.3878], ["Ga", 0.8333, 0.6667, 0.3878], ["Ga", 0.8333, 0.1667, 0.3878], ["N", 0.1667, 0.6667, 0.3738], ["N", 0.3333, 1.0, 0.3738], ["N", 0.1667, 0.1667, 0.3738], ["N", 0.3333, 0.5, 0.3738], ["N", 0.5, 0.8333, 0.3738], ["N", 0.5, 0.3333, 0.3738], ["N", 0.6667, 0.6667, 0.3738], ["N", 0.8333, 1.0, 0.3738], ["N", 0.6667, 0.1667, 0.3738], ["N", 0.8333, 0.5, 0.3738], ["N", 0.0, 0.8333, 0.3738], ["N", 1.0, 0.3333, 0.3738], ["H", 0.3333, 1.0, 0.3514], ["H", 0.1667, 0.1667, 0.3514], ["H", 0.3333, 0.5, 0.3514], ["H", 0.5, 0.8333, 0.3514], ["H", 0.6667, 0.6667, 0.3514], ["H", 0.6667, 0.1667, 0.3514], ["H", 0.8333, 0.5, 0.3514], ["H", 0.0, 0.8333, 0.3514], ["H", 1.0, 0.3333, 0.3514], ["Ga", 0.0046, 0.5066, 0.0002], ["Ga", 0.1661, 0.8458, 0.0029], ["Ga", 0.0137, 0.0008, 0.0025], ["Ga", 0.168, 0.3375, 0.003], ["Ga", 0.3374, 0.6664, 0.9976], ["Ga", 0.3181, 0.1541, 0.0018], ["Ga", 0.5043, 0.5001, 0.9992], ["Ga", 0.6729, 0.8302, 0.9984], ["Ga", 0.5043, 0.9967, 0.9982], ["Ga", 0.6612, 0.3259, 0.999], ["Ga", 0.8289, 0.6614, 0.001], ["Ga", 0.8376, 0.1737, 0.9979], ["N", 0.174, 0.6772, 0.013], ["N", 0.3408, 0.0009, 0.0145], ["N", 0.1667, 0.1726, 0.017], ["N", 0.3372, 0.5027, 0.014], ["N", 0.5052, 0.8312, 0.0128], ["N", 0.4919, 0.3249, 0.0126], ["N", 0.6669, 0.665, 0.0151], ["N", 0.8415, 0.0037, 0.011], ["N", 0.6684, 0.163, 0.0136], ["N", 0.8301, 0.495, 0.0138], ["N", 0.9933, 0.826, 0.0161], ["N", 0.001, 0.3383, 0.0145], ["Ga", 0.1684, 0.6677, 0.0566], ["Ga", 0.3356, 0.0005, 0.0576], ["Ga", 0.1671, 0.1678, 0.0588], ["Ga", 0.3348, 0.5013, 0.0568], ["Ga", 0.5006, 0.8327, 0.056], ["Ga", 0.4994, 0.3328, 0.0563], ["Ga", 0.6666, 0.6667, 0.0572], ["Ga", 0.8337, 0.0007, 0.0559], ["Ga", 0.6669, 0.1661, 0.0564], ["Ga", 0.8328, 0.4991, 0.0567], ["Ga", 0.9985, 0.8316, 0.0584], ["Ga", 0.9993, 0.3335, 0.0571], ["N", 0.0, 0.5, 0.0711], ["N", 0.1667, 0.8333, 0.0711], ["N", 0.0, 0.0, 0.0711], ["N", 0.1667, 0.3333, 0.0711], ["N", 0.3333, 0.6667, 0.0711], ["N", 0.3333, 0.1667, 0.0711], ["N", 0.5, 0.5, 0.0711], ["N", 0.6667, 0.8333, 0.0711], ["N", 0.5, 0.0, 0.0711], ["N", 0.6667, 0.3333, 0.0711], ["N", 0.8333, 0.6667, 0.0711], ["N", 0.8333, 0.1667, 0.0711], ["Ga", 0.0, 0.5, 0.114], ["Ga", 0.1667, 0.8333, 0.114], ["Ga", 0.0, 0.0, 0.114], ["Ga", 0.1667, 0.3333, 0.114], ["Ga", 0.3333, 0.6667, 0.114], ["Ga", 0.3333, 0.1667, 0.114], ["Ga", 0.5, 0.5, 0.114], ["Ga", 0.6667, 0.8333, 0.114], ["Ga", 0.5, 0.0, 0.114], ["Ga", 0.6667, 0.3333, 0.114], ["Ga", 0.8333, 0.6667, 0.114], ["Ga", 0.8333, 0.1667, 0.114], ["N", 0.1667, 0.6667, 0.1281], ["N", 0.3333, 1.0, 0.1281], ["N", 0.1667, 0.1667, 0.1281], ["N", 0.3333, 0.5, 0.1281], ["N", 0.5, 0.8333, 0.1281], ["N", 0.5, 0.3333, 0.1281], ["N", 0.6667, 0.6667, 0.1281], ["N", 0.8333, 1.0, 0.1281], ["N", 0.6667, 0.1667, 0.1281], ["N", 0.8333, 0.5, 0.1281], ["N", 0.0, 0.8333, 0.1281], ["N", 1.0, 0.3333, 0.1281], ["Ga", 0.1667, 0.6667, 0.171], ["Ga", 0.3333, 1.0, 0.171], ["Ga", 0.1667, 0.1667, 0.171], ["Ga", 0.3333, 0.5, 0.171], ["Ga", 0.5, 0.8333, 0.171], ["Ga", 0.5, 0.3333, 0.171], ["Ga", 0.6667, 0.6667, 0.171], ["Ga", 0.8333, 1.0, 0.171], ["Ga", 0.6667, 0.1667, 0.171], ["Ga", 0.8333, 0.5, 0.171], ["Ga", 0.0, 0.8333, 0.171], ["Ga", 1.0, 0.3333, 0.171], ["N", 0.0, 0.5, 0.1851], ["N", 0.1667, 0.8333, 0.1851], ["N", 0.0, 0.0, 0.1851], ["N", 0.1667, 0.3333, 0.1851], ["N", 0.3333, 0.6667, 0.1851], ["N", 0.3333, 0.1667, 0.1851], ["N", 0.5, 0.5, 0.1851], ["N", 0.6667, 0.8333, 0.1851], ["N", 0.5, 0.0, 0.1851], ["N", 0.6667, 0.3333, 0.1851], ["N", 0.8333, 0.6667, 0.1851], ["N", 0.8333, 0.1667, 0.1851], ["Ga", 0.0, 0.5, 0.228], ["Ga", 0.1667, 0.8333, 0.228], ["Ga", 0.0, 0.0, 0.228], ["Ga", 0.1667, 0.3333, 0.228], ["Ga", 0.3333, 0.6667, 0.228], ["Ga", 0.3333, 0.1667, 0.228], ["Ga", 0.5, 0.5, 0.228], ["Ga", 0.6667, 0.8333, 0.228], ["Ga", 0.5, 0.0, 0.228], ["Ga", 0.6667, 0.3333, 0.228], ["Ga", 0.8333, 0.6667, 0.228], ["Ga", 0.8333, 0.1667, 0.228], ["N", 0.1667, 0.6667, 0.2421], ["N", 0.3333, 1.0, 0.2421], ["N", 0.1667, 0.1667, 0.2421], ["N", 0.3333, 0.5, 0.2421], ["N", 0.5, 0.8333, 0.2421], ["N", 0.5, 0.3333, 0.2421], ["N", 0.6667, 0.6667, 0.2421], ["N", 0.8333, 1.0, 0.2421], ["N", 0.6667, 0.1667, 0.2421], ["N", 0.8333, 0.5, 0.2421], ["N", 0.0, 0.8333, 0.2421], ["N", 1.0, 0.3333, 0.2421], ["H", 0.3333, 1.0, 0.2645], ["H", 0.1667, 0.1667, 0.2645], ["H", 0.3333, 0.5, 0.2645], ["H", 0.5, 0.8333, 0.2645], ["H", 0.6667, 0.6667, 0.2645], ["H", 0.6667, 0.1667, 0.2645], ["H", 0.8333, 0.5, 0.2645], ["H", 0.0, 0.8333, 0.2645], ["H", 1.0, 0.3333, 0.2645], ["O", 0.8164, 0.1407, 0.6575], ["O", 0.305, 0.2352, 0.9249], ["O", 0.0068, 0.2941, 0.7101], ["O", 0.9964, 0.4898, 0.656], ["O", 0.1912, 0.8659, 0.9156], ["O", 0.9773, 0.7689, 0.7169], ["Y", 0.0792, 0.9027, 0.7546], ["Y", 0.8363, 0.4857, 0.9362], ["O", 0.6807, 0.5843, 0.716], ["Y", 0.1165, 0.2068, 0.6821], ["O", 0.7863, 0.9267, 0.716], ["O", 0.1655, 0.319, 0.9625], ["Y", 0.1017, 0.9943, 0.9266], ["O", 0.1228, 0.4268, 0.9117], ["O", 0.5017, 0.9816, 0.9583], ["O", 0.2837, 0.6221, 0.7697], ["O", 0.1192, 0.7994, 0.8483], ["Y", 0.3579, 0.4626, 0.9321], ["O", 0.0998, 0.4794, 0.8287], ["Y", 0.5316, 0.6603, 0.8594], ["Y", 0.6616, 0.4053, 0.8673], ["O", 0.9404, 0.9117, 0.8519], ["O", 0.4206, 0.4327, 0.776], ["Ti", 0.7204, 0.6925, 0.932], ["Y", 0.8369, 0.0158, 0.8784], ["Y", 0.9795, 0.4194, 0.8712], ["O", 0.3401, 0.6479, 0.9568], ["Y", 0.5528, 0.1565, 0.7429], ["O", 0.4897, 0.5313, 0.6556], ["O", 0.5341, 0.8789, 0.7594], ["Ti", 0.3508, 0.2055, 0.8894], ["O", 0.7076, 0.633, 0.8496], ["O", 0.2129, 0.6409, 0.7112], ["O", 0.4013, 0.9432, 0.7179], ["O", 0.9124, 0.2065, 0.8544], ["O", 0.6762, 0.8757, 0.8432], ["O", 0.331, 0.1998, 0.6577], ["O", 0.09, 0.083, 0.7283], ["O", 0.0093, 0.0081, 0.6576], ["Y", 0.8549, 0.8253, 0.6823], ["Y", 0.9208, 0.7123, 0.8749], ["Ti", 0.376, 0.7861, 0.7374], ["O", 0.4958, 0.9888, 0.6565], ["O", 0.778, 0.3297, 0.8987], ["O", 0.3251, 0.0674, 0.8325], ["Y", 0.5232, 0.8254, 0.9303], ["O", 0.3672, 0.5044, 0.8282], ["Ti", 0.1182, 0.9955, 0.8357], ["O", 0.0425, 0.8922, 0.8018], ["O", 0.4336, 0.2134, 0.7143], ["O", 0.856, 0.2147, 0.9574], ["O", 0.7153, 0.1462, 0.7182], ["O", 0.243, 0.8483, 0.771], ["Y", 0.3351, 0.5583, 0.6818], ["Y", 0.0344, 0.2715, 0.8129], ["O", 0.5273, 0.5144, 0.9596], ["Y", 0.0793, 0.475, 0.7434], ["Y", 0.8981, 0.1226, 0.7446], ["O", 0.6678, 0.0009, 0.9048], ["Y", 0.392, 0.2992, 0.817], ["O", 0.6898, 0.3878, 0.7562], ["O", 0.1814, 0.3827, 0.6538], ["O", 0.8719, 0.8349, 0.9113], ["O", 0.1861, 0.8469, 0.6573], ["O", 0.5952, 0.3326, 0.8236], ["O", 0.6605, 0.3143, 0.9593], ["Ti", 0.396, 0.5683, 0.7915], ["O", 0.38, 0.8611, 0.8222], ["Y", 0.32, 0.9105, 0.8716], ["O", 0.8303, 0.6649, 0.9604], ["Y", 0.6374, 0.961, 0.6865], ["O", 0.574, 0.7101, 0.7947], ["O", 0.6847, 0.8137, 0.9581], ["O", 0.8179, 0.6956, 0.7673], ["Y", 0.2838, 0.2631, 0.7455], ["O", 0.3608, 0.7558, 0.8937], ["Ti", 0.8054, 0.5622, 0.7397], ["O", 0.6596, 0.3305, 0.6597], ["O", 0.8301, 0.2037, 0.7888], ["O", 0.4342, 0.3696, 0.8694], ["O", 0.9733, 0.5449, 0.7762], ["O", 0.5471, 0.6538, 0.9086], ["Y", 0.7812, 0.3745, 0.7994], ["O", 0.5458, 0.099, 0.7899], ["Y", 0.3508, 0.0319, 0.6789], ["Y", 0.1815, 0.6675, 0.9261], ["O", 0.4784, 0.1465, 0.891], ["O", 0.1092, 0.304, 0.7663], ["O", 0.156, 0.1705, 0.8252], ["O", 0.8664, 0.669, 0.6566], ["O", 0.1867, 0.0516, 0.879], ["Y", 0.6318, 0.155, 0.9262], ["O", 0.4854, 0.7371, 0.7123], ["O", 0.1551, 0.0028, 0.9748], ["O", 0.9962, 0.126, 0.9168], ["O", 0.9972, 0.5935, 0.9], ["O", 0.8093, 0.9441, 0.7788], ["Y", 0.1359, 0.6734, 0.8091], ["O", 0.9048, 0.494, 0.7164], ["O", 0.32, 0.1235, 0.775], ["O", 0.3213, 0.3897, 0.7057], ["O", 0.8666, 0.5009, 0.8439], ["Ti", 0.0227, 0.2752, 0.9367], ["Y", 0.6392, 0.9658, 0.8022], ["Y", 0.0436, 0.666, 0.6837], ["O", 0.026, 0.5378, 0.9609], ["Y", 0.8066, 0.7895, 0.8119], ["O", 0.6822, 0.8315, 0.6573], ["Y", 0.841, 0.3155, 0.6837], ["Y", 0.6609, 0.7599, 0.7462], ["O", 0.7273, 0.5586, 0.9069], ["Y", 0.5279, 0.3969, 0.6842], ["Ti", 0.3618, 0.9933, 0.7983]]}, "structure_after_r2scan": {"lattice_angstrom": [[9.567, 5.524, 0.0], [-9.567, 5.524, 0.0], [0.0, 0.0, 45.56]], "sites_fractional": [["Ga", 0.9963, 0.493, 0.6166], ["Ga", 0.1688, 0.8366, 0.6167], ["Ga", 0.9996, 0.9969, 0.6181], ["Ga", 0.1643, 0.3347, 0.614], ["Ga", 0.3337, 0.6689, 0.6065], ["Ga", 0.3341, 0.1744, 0.6161], ["Ga", 0.4999, 0.507, 0.6164], ["Ga", 0.6699, 0.8333, 0.6178], ["Ga", 0.5032, 0.0037, 0.6169], ["Ga", 0.6662, 0.3343, 0.6185], ["Ga", 0.8374, 0.6641, 0.6166], ["Ga", 0.8368, 0.1631, 0.6181], ["N", 0.1639, 0.6661, 0.602], ["N", 0.336, 0.0044, 0.6026], ["N", 0.164, 0.1658, 0.6021], ["N", 0.333, 0.5012, 0.6], ["N", 0.5034, 0.8362, 0.6021], ["N", 0.5027, 0.3398, 0.6025], ["N", 0.6704, 0.6684, 0.6025], ["N", 0.8346, 0.998, 0.6024], ["N", 0.6703, 0.1686, 0.6033], ["N", 0.8325, 0.4968, 0.602], ["N", 0.0027, 0.8341, 0.6022], ["N", 0.9966, 0.3304, 0.6009], ["Ga", 0.1632, 0.6664, 0.5583], ["Ga", 0.3339, 0.001, 0.5596], ["Ga", 0.1657, 0.1653, 0.5593], ["Ga", 0.3336, 0.4979, 0.5574], ["Ga", 0.5037, 0.8367, 0.5583], ["Ga", 0.5012, 0.3343, 0.5596], ["Ga", 0.6678, 0.6672, 0.5597], ["Ga", 0.8343, 0.0005, 0.5598], ["Ga", 0.6684, 0.1682, 0.5601], ["Ga", 0.8323, 0.4992, 0.5595], ["Ga", 0.9999, 0.8339, 0.5595], ["Ga", 0.9984, 0.3324, 0.5589], ["N", 0.0, 0.5, 0.5448], ["N", 0.1667, 0.8333, 0.5448], ["N", 0.0, 0.0, 0.5448], ["N", 0.1667, 0.3333, 0.5448], ["N", 0.3333, 0.6667, 0.5448], ["N", 0.3333, 0.1667, 0.5448], ["N", 0.5, 0.5, 0.5448], ["N", 0.6667, 0.8333, 0.5448], ["N", 0.5, 0.0, 0.5448], ["N", 0.6667, 0.3333, 0.5448], ["N", 0.8333, 0.6667, 0.5448], ["N", 0.8333, 0.1667, 0.5448], ["Ga", 0.0, 0.5, 0.5018], ["Ga", 0.1667, 0.8333, 0.5018], ["Ga", 0.0, 0.0, 0.5018], ["Ga", 0.1667, 0.3333, 0.5018], ["Ga", 0.3333, 0.6667, 0.5018], ["Ga", 0.3333, 0.1667, 0.5018], ["Ga", 0.5, 0.5, 0.5018], ["Ga", 0.6667, 0.8333, 0.5018], ["Ga", 0.5, 0.0, 0.5018], ["Ga", 0.6667, 0.3333, 0.5018], ["Ga", 0.8333, 0.6667, 0.5018], ["Ga", 0.8333, 0.1667, 0.5018], ["N", 0.1667, 0.6667, 0.4878], ["N", 0.3333, 1.0, 0.4878], ["N", 0.1667, 0.1667, 0.4878], ["N", 0.3333, 0.5, 0.4878], ["N", 0.5, 0.8333, 0.4878], ["N", 0.5, 0.3333, 0.4878], ["N", 0.6667, 0.6667, 0.4878], ["N", 0.8333, 1.0, 0.4878], ["N", 0.6667, 0.1667, 0.4878], ["N", 0.8333, 0.5, 0.4878], ["N", 0.0, 0.8333, 0.4878], ["N", 1.0, 0.3333, 0.4878], ["Ga", 0.1667, 0.6667, 0.4448], ["Ga", 0.3333, 1.0, 0.4448], ["Ga", 0.1667, 0.1667, 0.4448], ["Ga", 0.3333, 0.5, 0.4448], ["Ga", 0.5, 0.8333, 0.4448], ["Ga", 0.5, 0.3333, 0.4448], ["Ga", 0.6667, 0.6667, 0.4448], ["Ga", 0.8333, 1.0, 0.4448], ["Ga", 0.6667, 0.1667, 0.4448], ["Ga", 0.8333, 0.5, 0.4448], ["Ga", 0.0, 0.8333, 0.4448], ["Ga", 1.0, 0.3333, 0.4448], ["N", 0.0, 0.5, 0.4308], ["N", 0.1667, 0.8333, 0.4308], ["N", 0.0, 0.0, 0.4308], ["N", 0.1667, 0.3333, 0.4308], ["N", 0.3333, 0.6667, 0.4308], ["N", 0.3333, 0.1667, 0.4308], ["N", 0.5, 0.5, 0.4308], ["N", 0.6667, 0.8333, 0.4308], ["N", 0.5, 0.0, 0.4308], ["N", 0.6667, 0.3333, 0.4308], ["N", 0.8333, 0.6667, 0.4308], ["N", 0.8333, 0.1667, 0.4308], ["Ga", 0.0, 0.5, 0.3878], ["Ga", 0.1667, 0.8333, 0.3878], ["Ga", 0.0, 0.0, 0.3878], ["Ga", 0.1667, 0.3333, 0.3878], ["Ga", 0.3333, 0.6667, 0.3878], ["Ga", 0.3333, 0.1667, 0.3878], ["Ga", 0.5, 0.5, 0.3878], ["Ga", 0.6667, 0.8333, 0.3878], ["Ga", 0.5, 0.0, 0.3878], ["Ga", 0.6667, 0.3333, 0.3878], ["Ga", 0.8333, 0.6667, 0.3878], ["Ga", 0.8333, 0.1667, 0.3878], ["N", 0.1667, 0.6667, 0.3738], ["N", 0.3333, 1.0, 0.3738], ["N", 0.1667, 0.1667, 0.3738], ["N", 0.3333, 0.5, 0.3738], ["N", 0.5, 0.8333, 0.3738], ["N", 0.5, 0.3333, 0.3738], ["N", 0.6667, 0.6667, 0.3738], ["N", 0.8333, 1.0, 0.3738], ["N", 0.6667, 0.1667, 0.3738], ["N", 0.8333, 0.5, 0.3738], ["N", 0.0, 0.8333, 0.3738], ["N", 1.0, 0.3333, 0.3738], ["H", 0.3333, 1.0, 0.3514], ["H", 0.1667, 0.1667, 0.3514], ["H", 0.3333, 0.5, 0.3514], ["H", 0.5, 0.8333, 0.3514], ["H", 0.6667, 0.6667, 0.3514], ["H", 0.6667, 0.1667, 0.3514], ["H", 0.8333, 0.5, 0.3514], ["H", 0.0, 0.8333, 0.3514], ["H", 1.0, 0.3333, 0.3514], ["Ga", 0.0025, 0.506, 0.9998], ["Ga", 0.1636, 0.845, 0.0022], ["Ga", 0.012, 0.9993, 0.0019], ["Ga", 0.165, 0.3352, 0.0024], ["Ga", 0.3349, 0.6655, 0.9973], ["Ga", 0.3181, 0.1548, 0.0017], ["Ga", 0.5022, 0.4994, 0.9989], ["Ga", 0.6701, 0.8294, 0.9977], ["Ga", 0.5019, 0.9956, 0.998], ["Ga", 0.6597, 0.3253, 0.9989], ["Ga", 0.8271, 0.661, 0.0004], ["Ga", 0.8356, 0.1731, 0.9976], ["N", 0.172, 0.6765, 0.0127], ["N", 0.3381, 0.0002, 0.0142], ["N", 0.1655, 0.1713, 0.0166], ["N", 0.3344, 0.5011, 0.0136], ["N", 0.503, 0.8301, 0.0127], ["N", 0.4916, 0.3254, 0.0127], ["N", 0.6652, 0.6648, 0.0147], ["N", 0.8398, 0.0029, 0.0107], ["N", 0.6664, 0.1621, 0.0134], ["N", 0.8286, 0.4948, 0.0136], ["N", 0.9915, 0.825, 0.016], ["N", 0.9993, 0.3376, 0.0143], ["Ga", 0.1682, 0.6679, 0.0563], ["Ga", 0.3353, 0.0003, 0.0573], ["Ga", 0.1669, 0.1678, 0.0585], ["Ga", 0.3344, 0.501, 0.0565], ["Ga", 0.5003, 0.8325, 0.0557], ["Ga", 0.4993, 0.3328, 0.0562], ["Ga", 0.6665, 0.6668, 0.0569], ["Ga", 0.8336, 0.0006, 0.0556], ["Ga", 0.6667, 0.166, 0.0562], ["Ga", 0.8325, 0.4992, 0.0564], ["Ga", 0.9982, 0.8314, 0.0582], ["Ga", 0.9991, 0.3336, 0.0569], ["N", 0.0, 0.5, 0.0711], ["N", 0.1667, 0.8333, 0.0711], ["N", 0.0, 0.0, 0.0711], ["N", 0.1667, 0.3333, 0.0711], ["N", 0.3333, 0.6667, 0.0711], ["N", 0.3333, 0.1667, 0.0711], ["N", 0.5, 0.5, 0.0711], ["N", 0.6667, 0.8333, 0.0711], ["N", 0.5, 0.0, 0.0711], ["N", 0.6667, 0.3333, 0.0711], ["N", 0.8333, 0.6667, 0.0711], ["N", 0.8333, 0.1667, 0.0711], ["Ga", 0.0, 0.5, 0.114], ["Ga", 0.1667, 0.8333, 0.114], ["Ga", 0.0, 0.0, 0.114], ["Ga", 0.1667, 0.3333, 0.114], ["Ga", 0.3333, 0.6667, 0.114], ["Ga", 0.3333, 0.1667, 0.114], ["Ga", 0.5, 0.5, 0.114], ["Ga", 0.6667, 0.8333, 0.114], ["Ga", 0.5, 0.0, 0.114], ["Ga", 0.6667, 0.3333, 0.114], ["Ga", 0.8333, 0.6667, 0.114], ["Ga", 0.8333, 0.1667, 0.114], ["N", 0.1667, 0.6667, 0.1281], ["N", 0.3333, 1.0, 0.1281], ["N", 0.1667, 0.1667, 0.1281], ["N", 0.3333, 0.5, 0.1281], ["N", 0.5, 0.8333, 0.1281], ["N", 0.5, 0.3333, 0.1281], ["N", 0.6667, 0.6667, 0.1281], ["N", 0.8333, 1.0, 0.1281], ["N", 0.6667, 0.1667, 0.1281], ["N", 0.8333, 0.5, 0.1281], ["N", 0.0, 0.8333, 0.1281], ["N", 1.0, 0.3333, 0.1281], ["Ga", 0.1667, 0.6667, 0.171], ["Ga", 0.3333, 1.0, 0.171], ["Ga", 0.1667, 0.1667, 0.171], ["Ga", 0.3333, 0.5, 0.171], ["Ga", 0.5, 0.8333, 0.171], ["Ga", 0.5, 0.3333, 0.171], ["Ga", 0.6667, 0.6667, 0.171], ["Ga", 0.8333, 1.0, 0.171], ["Ga", 0.6667, 0.1667, 0.171], ["Ga", 0.8333, 0.5, 0.171], ["Ga", 0.0, 0.8333, 0.171], ["Ga", 1.0, 0.3333, 0.171], ["N", 0.0, 0.5, 0.1851], ["N", 0.1667, 0.8333, 0.1851], ["N", 0.0, 0.0, 0.1851], ["N", 0.1667, 0.3333, 0.1851], ["N", 0.3333, 0.6667, 0.1851], ["N", 0.3333, 0.1667, 0.1851], ["N", 0.5, 0.5, 0.1851], ["N", 0.6667, 0.8333, 0.1851], ["N", 0.5, 0.0, 0.1851], ["N", 0.6667, 0.3333, 0.1851], ["N", 0.8333, 0.6667, 0.1851], ["N", 0.8333, 0.1667, 0.1851], ["Ga", 0.0, 0.5, 0.228], ["Ga", 0.1667, 0.8333, 0.228], ["Ga", 0.0, 0.0, 0.228], ["Ga", 0.1667, 0.3333, 0.228], ["Ga", 0.3333, 0.6667, 0.228], ["Ga", 0.3333, 0.1667, 0.228], ["Ga", 0.5, 0.5, 0.228], ["Ga", 0.6667, 0.8333, 0.228], ["Ga", 0.5, 0.0, 0.228], ["Ga", 0.6667, 0.3333, 0.228], ["Ga", 0.8333, 0.6667, 0.228], ["Ga", 0.8333, 0.1667, 0.228], ["N", 0.1667, 0.6667, 0.2421], ["N", 0.3333, 1.0, 0.2421], ["N", 0.1667, 0.1667, 0.2421], ["N", 0.3333, 0.5, 0.2421], ["N", 0.5, 0.8333, 0.2421], ["N", 0.5, 0.3333, 0.2421], ["N", 0.6667, 0.6667, 0.2421], ["N", 0.8333, 1.0, 0.2421], ["N", 0.6667, 0.1667, 0.2421], ["N", 0.8333, 0.5, 0.2421], ["N", 0.0, 0.8333, 0.2421], ["N", 1.0, 0.3333, 0.2421], ["H", 0.3333, 1.0, 0.2645], ["H", 0.1667, 0.1667, 0.2645], ["H", 0.3333, 0.5, 0.2645], ["H", 0.5, 0.8333, 0.2645], ["H", 0.6667, 0.6667, 0.2645], ["H", 0.6667, 0.1667, 0.2645], ["H", 0.8333, 0.5, 0.2645], ["H", 0.0, 0.8333, 0.2645], ["H", 1.0, 0.3333, 0.2645], ["O", 0.854, 0.1576, 0.6585], ["O", 0.2947, 0.2346, 0.9242], ["O", 0.9881, 0.2857, 0.7143], ["O", 0.9941, 0.4841, 0.6566], ["O", 0.1889, 0.8693, 0.9158], ["O", 0.9631, 0.7606, 0.7164], ["Y", 0.0384, 0.8845, 0.7554], ["Y", 0.8302, 0.4838, 0.9356], ["O", 0.6716, 0.5748, 0.7144], ["Y", 0.0679, 0.1881, 0.6828], ["O", 0.7563, 0.8989, 0.7187], ["O", 0.1562, 0.3162, 0.9618], ["Y", 0.09, 0.9896, 0.9259], ["O", 0.113, 0.4234, 0.9106], ["O", 0.4963, 0.9789, 0.9581], ["O", 0.2616, 0.6366, 0.7708], ["O", 0.1094, 0.8018, 0.8494], ["Y", 0.3495, 0.4618, 0.9322], ["O", 0.0575, 0.4728, 0.8227], ["Y", 0.5106, 0.636, 0.8576], ["Y", 0.6483, 0.3944, 0.8676], ["O", 0.9251, 0.9094, 0.852], ["O", 0.4397, 0.4718, 0.7652], ["Ti", 0.7095, 0.6869, 0.9316], ["Y", 0.8208, 0.0118, 0.8775], ["Y", 0.9711, 0.4198, 0.8702], ["O", 0.3333, 0.6461, 0.9565], ["Y", 0.5487, 0.1692, 0.7444], ["O", 0.4737, 0.5258, 0.6557], ["O", 0.5229, 0.853, 0.7561], ["Ti", 0.3387, 0.2055, 0.8888], ["O", 0.6933, 0.6257, 0.848], ["O", 0.1915, 0.6266, 0.7123], ["O", 0.3978, 0.933, 0.717], ["O", 0.9021, 0.2057, 0.8527], ["O", 0.6505, 0.8581, 0.8457], ["O", 0.3406, 0.1936, 0.6561], ["O", 0.0644, 0.0808, 0.7347], ["O", 0.9967, 0.9888, 0.6591], ["Y", 0.8249, 0.8025, 0.6835], ["Y", 0.9038, 0.7052, 0.874], ["Ti", 0.355, 0.7706, 0.7366], ["O", 0.5013, 0.9978, 0.6572], ["O", 0.772, 0.3258, 0.8983], ["O", 0.3161, 0.0679, 0.832], ["Y", 0.5147, 0.8221, 0.9291], ["O", 0.3387, 0.475, 0.825], ["Ti", 0.103, 0.9879, 0.8359], ["O", 0.0225, 0.8727, 0.8032], ["O", 0.4208, 0.2058, 0.7143], ["O", 0.8494, 0.2123, 0.9572], ["O", 0.695, 0.1337, 0.7177], ["O", 0.2328, 0.8707, 0.7706], ["Y", 0.3014, 0.5335, 0.6818], ["Y", 0.016, 0.2574, 0.811], ["O", 0.5193, 0.5107, 0.9593], ["Y", 0.0507, 0.4625, 0.7475], ["Y", 0.8549, 0.0983, 0.7451], ["O", 0.6555, 0.0014, 0.9042], ["Y", 0.3877, 0.2953, 0.8167], ["O", 0.6855, 0.3948, 0.7579], ["O", 0.165, 0.3586, 0.6532], ["O", 0.86, 0.8292, 0.911], ["O", 0.1858, 0.8356, 0.6569], ["O", 0.5925, 0.3262, 0.8227], ["O", 0.6541, 0.3136, 0.9591], ["Ti", 0.3441, 0.533, 0.7877], ["O", 0.3603, 0.8575, 0.8214], ["Y", 0.3102, 0.9109, 0.8721], ["O", 0.8237, 0.6621, 0.9599], ["Y", 0.602, 0.9326, 0.6914], ["O", 0.543, 0.6956, 0.7967], ["O", 0.6746, 0.81, 0.9575], ["O", 0.7995, 0.7113, 0.7655], ["Y", 0.278, 0.2652, 0.7451], ["O", 0.3482, 0.7517, 0.8931], ["Ti", 0.803, 0.5633, 0.7401], ["O", 0.6584, 0.3328, 0.6594], ["O", 0.882, 0.2789, 0.7761], ["O", 0.4255, 0.3696, 0.8682], ["O", 0.9573, 0.5829, 0.7729], ["O", 0.5355, 0.6475, 0.9079], ["Y", 0.7965, 0.3999, 0.8006], ["O", 0.5426, 0.0795, 0.788], ["Y", 0.3427, 0.024, 0.6793], ["Y", 0.1735, 0.6671, 0.9257], ["O", 0.4695, 0.1497, 0.8904], ["O", 0.1735, 0.3642, 0.7729], ["O", 0.1434, 0.1581, 0.8213], ["O", 0.8603, 0.6648, 0.6563], ["O", 0.1751, 0.0511, 0.8784], ["Y", 0.6198, 0.1532, 0.9261], ["O", 0.4561, 0.7111, 0.7104], ["O", 0.1479, 0.9987, 0.9737], ["O", 0.9846, 0.1222, 0.9156], ["O", 0.9898, 0.5935, 0.8996], ["O", 0.8088, 0.9896, 0.789], ["Y", 0.129, 0.6934, 0.8079], ["O", 0.8884, 0.4855, 0.7161], ["O", 0.3552, 0.1599, 0.776], ["O", 0.295, 0.3655, 0.7038], ["O", 0.8545, 0.5054, 0.8459], ["Ti", 0.0133, 0.2717, 0.9357], ["Y", 0.5804, 0.9112, 0.8041], ["Y", 0.0333, 0.6597, 0.684], ["O", 0.0193, 0.5366, 0.9606], ["Y", 0.787, 0.7941, 0.8123], ["O", 0.67, 0.8341, 0.6578], ["Y", 0.8257, 0.307, 0.6842], ["Y", 0.6063, 0.7003, 0.7464], ["O", 0.7163, 0.5525, 0.9063], ["Y", 0.5097, 0.3845, 0.6829], ["Ti", 0.358, 0.0048, 0.7971]]}, "definitions": "The barrier for holes is the channel's valence edge less the insulator's, and that for electrons is the insulator's conduction edge less the channel's. By our own rule, the glass's valence edge passes over one filled level for every 20 anions, which in oxides usually puts it 0.2 to 0.7 eV under the highest, and with nitrogen can put it further. Its conduction edge passes over up to as many empty levels that are spread over fewer than ten atoms.", "run_times": ["r²SCAN and HSE06 on the channel's crystal (4 atoms): 11 s on 16 vCPUs (Intel Xeon).", "melt, quench and vibrations of the glass with PET-MAD, 6 runs (104 atoms): 2,164 to 2,673 s each on 4 vCPUs (AMD EPYC).", "r²SCAN relaxation of the glass in the DFT code, 6 runs (104 atoms): 203 to 1,506 s each on 16 vCPUs (AMD EPYC, Intel Xeon).", "levels of the glass in the DFT code, once with HSE06 and twice with dielectric-dependent PBE0, 6 runs (104 atoms): 273 to 730 s each on 16 vCPUs (AMD EPYC, Intel Xeon).", "melt and quench of the insulator on the channel with PET-MAD, 10 runs (281 atoms): 1,304 to 1,877 s each on 16 vCPUs (AMD EPYC).", "r²SCAN relaxation of the stack in the DFT code, 10 runs (371 atoms): 334 to 1,432 s each on 16 vCPUs (AMD EPYC, Intel Xeon)."]}